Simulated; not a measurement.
{"title": "Sb in place of N, by its depth in H-covered GaN(0001)", "sort": "surface segregation", "process": "epitaxy on GaN from the vapour, or its doping, pretreatment or contamination", "equation": "Sb (deep) + N (shallow) → Sb (shallow) + N (deep)", "surface": "H-covered GaN(0001): the face that ends in Ga. Three top atoms in four bear H.", "series": [{"series": "surface segregation, as the dopant changes (its sublattice: anion sites; crystal: GaN; face: (0001); cover: H; with one top atom in four uncovered)", "what_changes": "the dopant", "here": "Sb"}, {"series": "surface segregation, as the crystal changes (dopant: Sb; its sublattice: anion sites; face: (0001); cover: H; with one top atom in four uncovered)", "what_changes": "the crystal", "here": "GaN"}, {"series": "surface segregation, as the face changes (dopant: Sb; its sublattice: anion sites; crystal: GaN; cover: H)", "what_changes": "the face", "here": "(0001), with one top atom in four uncovered"}], "method": {"slab": "The slab has 10 atomic layers, and was built at the bulk's r²SCAN+rVV10 lattice constants. Its lowest two layers are held, as is the underside's ending of H on three dangling bonds in four and BF₃ on the fourth. The top's reconstruction and cover were chosen, and weren't tested against others. The dopant was relaxed from the lattice's sites. No other form, such as an interstitial, was searched for. For this record DFT relaxed all but the 45 held atoms of the slab's 150 (Ga₆₀B₃SbN₅₉H₁₈F₉), in a periodic cell of 11.01 by 11.01 Å at 120° (1.05 nm²) that is 27.5 Å high.", "dft": "Plane-wave PAW DFT in our DFT code, with a cutoff of 570 eV (around which the plane waves fade out), a 2×2 mesh of k-points shifted from Γ by 0.5 and 0.5 of a step, Gaussian smearing of 0.02 eV and a dipole correction. Structures were converged on r²SCAN+rVV10's own forces, to 0.03 eV/Å unless a doubt says otherwise, by our optimiser, in which a learned potential only chooses the next point. Each energy is then a single point with a search for lower electronic states, magnetic ones included. The values in HSE06-D3(BJ), rev-vdW-DF2, RPBE and ωB97M-V are such single points on r²SCAN+rVV10's structures, and not those methods' own minima or saddles. RPBE has no dispersion term, so can put a state that dispersion binds, as it does a large adsorbed molecule, far too high.", "search": "Each slab was relaxed by DFT from the built lattice, with no search for rebuilt forms, so a lower form may exist."}, "known_errors": ["This sort of step missed our check against measurements. Against 6 measured segregation enthalpies on Si(001) and Ge(001), r²SCAN+rVV10 was off by 0.29 eV on average (53% of their mean size), and too low in 4. On the same structures the error was 0.30 eV (53%) in HSE06-D3(BJ), 0.26 eV (47%) in rev-vdW-DF2, 0.28 eV (51%) in RPBE. Of 9 differences over 0.3 eV between those cases, r²SCAN+rVV10 had the right sign in 8, and was off by 0.39 eV (72%) on average. The references are all one laboratory's, from growth that may not have reached equilibrium, and no compound was checked.", "On our structures, mostly of non-metals, VASP's single points repeated 133 of r²SCAN+rVV10's barriers to 0.008 eV on average (1% of their mean size), and 159 reaction energies to 0.012 eV (1%). A finer k-mesh moved such values by under 0.01 eV on average (under 1%), and by 0.17 eV at most.", "Segregation energies can depend more on the k-mesh than that average, where the dopant gives a carrier. A dopant can also give its carrier to the surface's own states, and its energy then needn't have levelled off by the deep reference's layer.", "Energies are electronic ones, extrapolated to no smearing, with no zero-point, thermal or entropy terms and no spin–orbit coupling. They hold for this slab and coverage, and the slab's size wasn't varied for this case."], "doubts": ["Some of these results are doubtful; see the notes after them."], "values": [{"quantity": "segregation energy to the second atomic layer, with further reactions", "definition": "The neutral slab's energy with the Sb atom there, less that with it in the sixth atomic layer, so it's negative where the shallower site is favoured. There is one Sb atom to 105 Å² of the face, so neither state is the dilute bulk's. Where a layer has several such sites, the lowest counts. It isn't that of the equation as written, since other bonds have changed too (in the state “Sb in the second atomic layer”, Ga5–H143 and Ga10–H149 formed, and Ga4–H143, Ga6–H149 and Sb16–Ga28 parted).", "eV": {"r²SCAN+rVV10": -5.15, "HSE06-D3(BJ)": -4.72, "rev-vdW-DF2": -5.15, "RPBE": -5.47, "ωB97M-V": -5.06}, "agreement": "The slab's 4 methods with dispersion agree on the sign, and span 0.43 eV, or 8% of r²SCAN+rVV10's value. RPBE, without dispersion, has the same sign as r²SCAN+rVV10."}, {"quantity": "segregation energy to the fourth atomic layer", "definition": "The neutral slab's energy with the Sb atom there, less that with it in the sixth atomic layer, so it's negative where the shallower site is favoured. There is one Sb atom to 105 Å² of the face, so neither state is the dilute bulk's. Where a layer has several such sites, the lowest counts.", "eV": {"r²SCAN+rVV10": -0.56, "HSE06-D3(BJ)": -0.55, "rev-vdW-DF2": -0.55, "RPBE": -0.58, "ωB97M-V": -0.53}, "agreement": "The slab's 4 methods with dispersion agree on the sign, and span 0.03 eV, or 5% of r²SCAN+rVV10's value. RPBE, without dispersion, has the same sign as r²SCAN+rVV10."}], "states": {"about": "All of these are r²SCAN+rVV10's, unless a key names another method. An atom's number is its place in the cell, and a bonded neighbour is any atom within about 1.3 times the sum of the covalent radii, which at a saddle can be a mere contact. A slab's gap and edges are those of the whole thin slab at its k-points, surface states and underside included, so they aren't the material's own. Those points omit Γ, so they can overstate even the slab's gap, and serve only to compare states. The dipole is the whole cell's, and is positive where its positive end is on top.", "each": [{"state": "Sb in the second atomic layer", "formula": "Ga₆₀B₃SbN₅₉H₁₈F₉", "forms_relaxed_by_dft": 2, "bonded_neighbours_Å": {"Sb16": "Ga4 2.58, Ga6 2.58, Ga1 2.58"}, "bader_charges_e": {"Sb16": -0.12}, "gap_eV": {"r²SCAN+rVV10": 2.35, "HSE06-D3(BJ)": 3.05}, "band_edges_from_the_vacuum_eV": {"r²SCAN+rVV10": {"highest_filled": -7.04, "lowest_empty": -4.69}, "HSE06-D3(BJ)": {"highest_filled": -7.52, "lowest_empty": -4.47}}, "dipole_e_Å": 0.55, "positions_Å": "Ga1 3.58 -0.16 19.02; Ga4 6.61 1.59 19.02; Ga6 3.58 3.34 19.02; Sb16 4.59 1.59 20.62"}, {"state": "Sb in the fourth atomic layer", "formula": "Ga₆₀B₃SbN₅₉H₁₈F₉", "forms_relaxed_by_dft": 2, "bonded_neighbours_Å": {"Sb37": "Ga49 2.40, Ga28 2.40, Ga25 2.40, Ga35 2.40, Ga1 2.82"}, "bader_charges_e": {"Sb37": -0.78}, "gap_eV": {"r²SCAN+rVV10": 2.25, "HSE06-D3(BJ)": 2.97}, "band_edges_from_the_vacuum_eV": {"r²SCAN+rVV10": {"highest_filled": -6.37, "lowest_empty": -4.11}, "HSE06-D3(BJ)": {"highest_filled": -6.74, "lowest_empty": -3.77}}, "dipole_e_Å": 0.57, "positions_Å": "Ga1 3.67 0.00 18.61; Ga25 1.43 0.00 16.67; Ga28 4.79 1.94 16.66; Ga35 4.79 -1.94 16.66; Sb37 3.67 0.00 15.79; Ga49 3.67 0.00 13.39"}, {"state": "Sb in the sixth atomic layer", "formula": "Ga₆₀B₃SbN₅₉H₁₈F₉", "forms_relaxed_by_dft": 2, "bonded_neighbours_Å": {"Sb64": "Ga76 2.36, Ga49 2.37, Ga54 2.37, Ga52 2.37, Ga28 3.15"}, "bader_charges_e": {"Sb64": -0.7}, "gap_eV": {"r²SCAN+rVV10": 2.39, "HSE06-D3(BJ)": 3.12}, "band_edges_from_the_vacuum_eV": {"r²SCAN+rVV10": {"highest_filled": -6.42, "lowest_empty": -4.04}, "HSE06-D3(BJ)": {"highest_filled": -6.81, "lowest_empty": -3.69}}, "dipole_e_Å": 0.63, "positions_Å": "Ga28 4.61 1.62 16.43; Ga49 3.47 -0.35 14.06; Ga52 6.82 1.59 14.03; Ga54 3.46 3.53 14.04; Sb64 4.58 1.58 13.28; Ga76 4.59 1.58 10.92"}]}, "notes_on_the_results": {"doubts": ["As DFT relaxed the state “Sb in the second atomic layer”, Ga5–H143 and Ga10–H149 formed, and Ga4–H143, Ga6–H149 and Sb16–Ga28 parted.", "The slab is bonded otherwise in the state “Sb in the second atomic layer” than in “Sb in the sixth atomic layer” (Ga5–H143 and Ga10–H149 formed, and Ga4–H143, Ga6–H149, Sb16–Ga28 and Ga28–N64 parted), so the energy between them includes that rebuilding.", "The slab is bonded otherwise in the state “Sb in the fourth atomic layer” than in “Sb in the sixth atomic layer” (Ga28–N64 parted), so the energy between them includes that rebuilding."]}, "run_times": ["r²SCAN+rVV10 relaxation in our DFT code, with the learned potential PET-MAD choosing the steps, 6 runs (150 atoms): 165 to 1,147 s each on 16 vCPUs (AMD EPYC, Intel Xeon).", "r²SCAN+rVV10 single point in our DFT code, with a search for lower electronic states, 6 runs (150 atoms): 164 to 605 s each on 16 vCPUs (AMD EPYC, AMD EPYC 9755, Intel Xeon).", "rev-vdW-DF2 single point in our DFT code, with a search for lower electronic states, 3 runs (150 atoms): 111 to 213 s each on 16 vCPUs (AMD EPYC, Intel Xeon, Intel Xeon 6975P-C).", "RPBE single point in our DFT code, with a search for lower electronic states, 3 runs (150 atoms): 140 to 223 s each on 16 vCPUs (AMD EPYC, Intel Xeon).", "HSE06-D3(BJ) single point in our DFT code, with a search for lower electronic states, 3 runs (150 atoms): 1,831 to 2,068 s each on 16 vCPUs (AMD EPYC 9755).", "a run of our DFT code that needed more memory, 3 runs (150 atoms): 1,941 to 3,444 s each on 16 vCPUs (AMD EPYC 9755).", "ωB97M-V single point in our DFT code, with a search for lower electronic states, 3 runs (150 atoms): 76 to 89 s each on one H100."]}